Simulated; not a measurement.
{"formula": "NiAu3Zn6", "space_group": "P2_1/m", "property": "electric field gradients and quadrupole couplings", "method": {"name": "r²SCAN", "program": "our DFT code", "known_error": "These runs use's own PAW data, which differ from the ground state's."}, "notes": ["The gradients are for atoms at rest. Vzz is the tensor's principal value of largest size. A coupling is the size of eQVzz/h, for the isotope's tabulated quadrupole moment Q (Stone, IAEA, INDC(NDS)-0833, 2021). A site's number counts its element's sites in the structure's order.", "Spin–orbit coupling is left out, which can move the gradients at and beside Au. In our tests it moved some heavy elements' by next to nothing, and Bi's in Bi₂Se₃ by over half."], "caution": "Some of these results are doubtful; see the notes after them.", "values": {"sites": {"Ni": {"Vzz_1e21_V_per_m2": 0.78, "asymmetry": 0.19, "isotope": "61Ni", "quadrupole_coupling_size_MHz": 3.07, "highest_NQR_line_MHz": 1.54}, "Au1": {"Vzz_1e21_V_per_m2": -8.23, "asymmetry": 0.24, "Vzz_axis": "along its bonds to Ni and Zn", "isotope": "197Au", "quadrupole_coupling_size_MHz": 109, "highest_NQR_line_MHz": 55.0}, "Au2": {"Vzz_1e21_V_per_m2": 4.93, "asymmetry": 0.42, "Vzz_axis": "at 82° to its shortest bond (to Zn)", "isotope": "197Au", "quadrupole_coupling_size_MHz": 65.2, "highest_NQR_line_MHz": 33.5}, "Au3": {"Vzz_1e21_V_per_m2": -9.49, "asymmetry": 0.59, "Vzz_axis": "towards a neighbouring Ni", "isotope": "197Au", "quadrupole_coupling_size_MHz": 126, "highest_NQR_line_MHz": 66.3}, "Zn1": {"Vzz_1e21_V_per_m2": -1.36, "asymmetry": 0.43, "isotope": "67Zn", "quadrupole_coupling_size_MHz": 4.0, "highest_NQR_line_MHz": 1.16}, "Zn2": {"Vzz_1e21_V_per_m2": 1.32, "asymmetry": 0.65, "isotope": "67Zn", "quadrupole_coupling_size_MHz": 3.9, "highest_NQR_line_MHz": 1.09}, "Zn3": {"Vzz_1e21_V_per_m2": 0.69, "asymmetry": 0.14, "isotope": "67Zn", "quadrupole_coupling_size_MHz": 2.05, "highest_NQR_line_MHz": 0.612}, "Zn4": {"Vzz_1e21_V_per_m2": 2.12, "asymmetry": 0.73, "isotope": "67Zn", "quadrupole_coupling_size_MHz": 6.25, "highest_NQR_line_MHz": 1.73}, "Zn5": {"Vzz_1e21_V_per_m2": 2.9, "asymmetry": 0.23, "isotope": "67Zn", "quadrupole_coupling_size_MHz": 8.55, "highest_NQR_line_MHz": 2.54}, "Zn6": {"Vzz_1e21_V_per_m2": 3.44, "asymmetry": 0.36, "isotope": "67Zn", "quadrupole_coupling_size_MHz": 10.1, "highest_NQR_line_MHz": 2.97}}}, "structure": {"cell": {"a": 7.356, "b": 4.398, "c": 9.644, "beta": 111.1}, "sites": [["Ni", "2e", 0.1091, 0.25, 0.0721], ["Au", "2e", 0.3366, 0.25, 0.8811], ["Au", "2e", 0.7061, 0.25, 0.4815], ["Au", "2e", 0.9152, 0.25, 0.2707], ["Zn", "2e", 0.1089, 0.25, 0.5728], ["Zn", "2e", 0.2961, 0.25, 0.3535], ["Zn", "2e", 0.4854, 0.25, 0.1737], ["Zn", "2e", 0.5016, 0.25, 0.6648], ["Zn", "2e", 0.7389, 0.25, 0.9733], ["Zn", "2e", 0.9251, 0.25, 0.7974]], "relaxed_in": "r²SCAN", "starting_structure": "a calculated one from the Alexandria database"}, "ground_state": {"method": "r²SCAN", "program": "our DFT code", "energy_above_hull_meV_per_atom": 38, "magnetic_order": "none"}, "notes_on_the_results": {"notes": ["By Löwdin's projections in our DFT code, Au1's d orbitals hold 9.77 electrons, and dxy + dx²−y² − (dxz + dyz)/2 − dz² is +0.02, with z along the axis of Vzz; Au2's d orbitals hold 9.77 electrons, and dxy + dx²−y² − (dxz + dyz)/2 − dz² is −0.01, with z along the axis of Vzz; Au3's d orbitals hold 9.78 electrons, and dxy + dx²−y² − (dxz + dyz)/2 − dz² is 0.00, with z along the axis of Vzz. These counts move charge from anions to cations, so they compare only between sites with like neighbours, and to about 0.03 electron. A positive imbalance makes Vzz more positive, but uneven p orbitals, which aren't counted, often outweigh it.", "The gradient at Au1, Au2 and Au3 is less sure than the known error says. Those of linear gold(I) were 11 to 38% too small, and those of square-planar gold(III) up to 1.9 mm/s off, most of all where the measured one is near zero.", "The gradient at Ni is less sure than the known error says. In our repeats of gradients over 0.3 × 10²¹ V/m² that passed our other checks, our DFT code's and VASP's sizes differed by over a quarter at 17 of 48 sites of Ni, against 4% of the sites of most other elements.", "At Ni, Zn1, Zn2, Zn3, Zn4, Zn5 and Zn6, a coarser mesh of k-points may change the gradient by up to a quarter, or by 0.04 × 10²¹ V/m² where it is small."]}, "run_times": {"this_property": ["Our DFT code, r²SCAN single point with electric field gradients (20 atoms, 630 k-points): 1.7 min on 16 vCPUs (Intel Xeon).", "Our DFT code, r²SCAN single point with electric field gradients on a coarser k-mesh as a check (20 atoms, 320 k-points): 66 s on 4 vCPUs (Intel Xeon).", "Our DFT code, r²SCAN single point (20 atoms, 320 k-points): 97 s on 16 vCPUs (Intel Xeon).", "Together these used 57 vCPU-minutes."]}}